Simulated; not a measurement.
{"material": "amorphous SiO₂/largely crystalline HfO₂ with an oxide layer of 75% Ho and 25% Ce", "family": "dipole layers between amorphous silica and largely crystalline hafnia", "design": {"dopant": "Ho", "codopant": "Ce", "share": 25}, "added_cations_1e14_per_cm2": {"Ce": 1.81, "Ho": 5.44}, "method": "Learned potentials made this structure. NEP89 quenched the two films, and PET-MAD relaxed them, and then, with every mass set to 25 u, melted the middle of the stack at 5000 K, held it at 3200 K for 4.5 ps, cooled it to 1400 K in 9 ps and then to 100 K, and relaxed it. r²SCAN in our DFT code at 500 eV (PAW, Γ point, dipole correction) then relaxed it for up to 12 steps, towards 0.12 eV/Å. Atoms tagged 0 stayed where the potentials put them, and those tagged 2 moved as one body. The undoped stacks' and crystalline oxides' values were calculated beforehand in our DFT code, with the same PAW files. A threshold shift is the vacuum step of a blank, which is the same stack with a layer of HfO₂, less this stack's. The learned potential is poor for open 4f shells, so it melted Y in place of Ho, and only the DFT relaxation tells the two apart. There Ho is trivalent, with its 4f electrons held in the core, so their levels are left out of the gap.", "check_against_measurements": "This method missed its check: for six elements, differences between mean shifts were 0.32 V off, where 0.25 was allowed and predicting no change gives 0.44. That supports a large change's direction, and not its size. The other quantities are unchecked. No measured shift was compared for Ce. No measured shift was compared for Ho.", "limits": "There is no silicon channel, gate metal or fixed charge, and the layer was put at the interface by hand. The potentials have no explicit long-range electrostatics. PET-MAD's energies favour large dipoles more than r²SCAN's do, so it probably exaggerates differences between layers. The slab's free faces can set its gap. The melt's height is fixed by an assumed volume for each oxide, which the added thickness mostly repeats.", "note": "This is one small glass. Its step scatters from glass to glass by 0.6 to 1.2 V, depending on the layer, so only the mean of many is a prediction. A state's shares are as our DFT code divides it among the atoms, and another division would give other shares.", "caution": "Some of these results are doubtful; see the notes after them.", "zero_of_the_shifts": "The blank only adds HfO₂ to HfO₂, which should shift nothing, yet its vacuum step lies 0.26 ± 0.05 V from that of the stack with no layer, for an unknown cause. So the zero of these shifts is unsure by about that much, and those from the blank were mostly more negative than the measured ones.", "threshold_shift_of_all_cells_V": {"mean": -0.411, "standard_error": 0.067, "cells": 126, "mean_from_the_stack_with_no_layer": -0.133}, "r2SCAN": {"vacuum_step_hafnia_less_silica_eV": -2.103, "slab_gap_eV": 1.037, "highest_filled_state_shares": {"Si": 0.04, "O": 0.95, "Hf": 0.0, "Ho": 0.01, "Ce": 0.0}, "lowest_empty_state_shares": {"Si": 0.0, "O": 0.03, "Hf": 0.0, "Ho": 0.0, "Ce": 0.96}, "threshold_shift_V": 0.25, "largest_force_left_eV_per_angstrom": 0.271, "dopants": {"Ce": {"effective_coordination_number": 4.32, "oxygen_bond_angstrom": 2.213, "share_of_its_oxygens_on_Si": 0.55, "share_of_its_oxygens_on_Hf": 0.64}, "Ho": {"effective_coordination_number": 5.53, "oxygen_bond_angstrom": 2.244, "share_of_its_oxygens_on_Si": 0.56, "share_of_its_oxygens_on_Hf": 0.48}}, "Si_O_Si_bridges": 38, "oxygens_on_one_Si": 20, "O_O_bonds": 0}, "structure_from_the_learned_potentials": {"cell_angstrom": [10.5, 10.5, 29.0], "elements": "Si Si Si O O O O O Si O O O O O O O O O Si O Si O O O Si O O O O O Si O Si O O Si Si O Si Si Si O O O Si O O O Si O O Si O Si Si O O O O O O O O Si O O O Si Si O Si Si Hf O O Hf Hf O Hf O O O O O O Hf O Hf O Hf Hf O O Hf Hf O O O O Hf O O Hf O O O O Hf Hf Hf O Hf O O O O O Hf O O O O O Hf O Hf Hf O Hf O O O Hf O Hf O O O O O Hf O O O Ho Ho O Ho O O Ho O Ho O O Ho O O O Ce O O O O Ce", "tags": "101000110010010110110100101010110101100011110110011011010001100101011000122122212221121222221212122211121121112211112121112121221111222221211121111111111111111111111", "positions_angstrom": [[5.779, 9.504, 10.543], [5.356, 6.507, 5.81], [5.507, 1.671, 9.141], [4.18, 5.397, 5.649], [1.628, 4.806, 5.577], [1.114, 8.47, 7.744], [4.757, 5.292, 9.813], [3.069, 3.804, 15.233], [8.049, 5.33, 6.021], [6.78, 2.412, 8.474], [1.167, 0.399, 12.347], [6.089, 2.103, 5.957], [2.906, 4.525, 7.873], [1.457, 3.095, 12.157], [0.042, 10.028, 5.945], [7.857, 3.088, 11.083], [3.465, 6.278, 14.492], [6.75, 5.894, 5.216], [3.318, 5.486, 9.136], [7.042, 9.296, 11.497], [1.043, 8.726, 6.151], [5.461, 8.171, 9.713], [2.514, 9.02, 5.592], [9.442, 9.755, 8.278], [0.332, 1.785, 9.456], [4.476, 9.098, 7.496], [3.681, 4.483, 12.503], [7.927, 3.803, 6.53], [0.74, 9.177, 10.281], [8.487, 1.21, 6.727], [9.122, 3.942, 10.521], [9.744, 0.99, 10.313], [0.017, 8.71, 8.901], [9.699, 4.691, 11.85], [3.513, 2.834, 5.936], [2.014, 1.607, 11.707], [4.683, 0.615, 12.684], [0.571, 7.324, 5.491], [4.574, 1.642, 6.309], [4.758, 7.742, 8.33], [2.157, 4.566, 11.853], [4.963, 2.506, 10.358], [6.235, 0.278, 9.646], [3.436, 1.6, 12.449], [0.358, 5.767, 5.93], [10.364, 3.328, 9.681], [1.844, 1.596, 10.091], [5.62, 6.753, 7.392], [9.351, 6.058, 8.456], [5.418, 2.58, 16.396], [8.607, 5.077, 9.497], [4.083, 9.208, 5.915], [2.217, 5.152, 10.352], [8.757, 5.4, 12.985], [9.804, 0.37, 7.149], [9.711, 7.372, 9.297], [4.896, 7.964, 5.19], [0.142, 5.61, 7.551], [4.504, 1.344, 7.914], [8.647, 1.327, 13.797], [4.564, 10.016, 11.479], [0.369, 1.413, 7.853], [4.37, 0.25, 5.491], [3.964, 4.766, 14.169], [9.456, 5.36, 5.195], [1.406, 5.415, 12.981], [3.315, 7.041, 8.496], [0.549, 9.445, 11.888], [8.499, 0.242, 15.012], [8.207, 6.273, 7.342], [3.06, 4.377, 6.249], [7.349, 2.369, 6.938], [6.511, 7.657, 18.397], [9.989, 5.152, 23.753], [6.492, 7.959, 23.809], [8.262, 10.303, 19.624], [1.242, 9.11, 23.378], [9.991, 10.402, 23.755], [8.24, 3.859, 23.382], [6.503, 6.318, 20.167], [1.241, 7.64, 21.987], [1.239, 5.115, 21.796], [2.99, 5.152, 23.749], [1.073, 0.851, 17.995], [9.961, 10.32, 15.607], [2.991, 1.276, 22.279], [2.948, 0.95, 16.178], [8.243, 9.109, 23.382], [6.488, 2.709, 23.81], [6.49, 1.273, 22.284], [1.24, 3.86, 23.377], [8.238, 2.388, 21.996], [1.161, 8.967, 17.843], [2.992, 6.526, 22.279], [8.274, 5.149, 19.708], [4.749, 10.365, 21.797], [4.418, 3.278, 18.676], [2.992, 7.962, 23.805], [4.746, 5.116, 21.797], [4.741, 3.86, 23.38], [8.297, 1.493, 18.347], [3.03, 5.773, 20.098], [1.284, 10.167, 19.651], [8.241, 7.639, 21.993], [8.091, 6.326, 18.096], [8.618, 4.267, 14.179], [8.24, 5.112, 21.799], [1.217, 5.009, 19.516], [1.575, 7.033, 14.198], [3.373, 2.74, 16.96], [4.743, 7.64, 21.991], [9.988, 1.274, 22.282], [2.954, 0.898, 20.195], [9.849, 3.914, 19.361], [1.252, 6.327, 18.108], [6.781, 3.875, 19.301], [8.24, 10.363, 21.8], [6.328, 2.188, 18.292], [6.49, 5.15, 23.756], [10.106, 1.115, 20.118], [10.195, 2.763, 16.299], [1.727, 3.477, 18.219], [1.239, 10.365, 21.795], [1.33, 10.199, 16.262], [9.994, 7.961, 23.805], [4.61, 10.212, 19.758], [4.744, 9.11, 23.38], [1.238, 2.389, 21.988], [10.233, 2.298, 18.256], [4.877, 6.274, 18.138], [6.435, 1.108, 20.124], [10.009, 6.307, 20.139], [6.492, 6.523, 22.283], [4.741, 2.39, 21.99], [9.99, 6.524, 22.281], [6.491, 10.4, 23.758], [2.992, 10.402, 23.748], [8.087, 8.999, 18.03], [2.989, 2.712, 23.803], [9.544, 6.698, 13.571], [4.871, 4.992, 19.634], [5.01, 0.634, 18.023], [9.991, 2.711, 23.807], [3.139, 8.911, 19.395], [5.764, 4.242, 11.335], [9.931, 7.654, 18.288], [9.492, 9.483, 12.319], [3.025, 7.532, 17.616], [7.345, 5.923, 12.385], [6.049, 1.502, 12.874], [8.139, 0.833, 11.638], [0.679, 5.688, 15.497], [6.939, 2.804, 14.57], [2.14, 8.466, 15.608], [7.403, 1.053, 15.975], [7.976, 8.104, 13.015], [9.974, 9.138, 19.862], [7.55, 9.438, 14.691], [4.502, 10.24, 14.047], [0.361, 3.899, 14.693], [1.355, 8.347, 12.753], [5.185, 8.56, 17.077], [6.328, 9.038, 19.822], [5.523, 4.391, 14.101], [5.403, 10.322, 15.897]]}, "structure_after_r2SCAN": {"cell_angstrom": [10.5, 10.5, 29.0], "elements": "Si Si Si O O O O O Si O O O O O O O O O Si O Si O O O Si O O O O O Si O Si O O Si Si O Si Si Si O O O Si O O O Si O O Si O Si Si O O O O O O O O Si O O O Si Si O Si Si Hf O O Hf Hf O Hf O O O O O O Hf O Hf O Hf Hf O O Hf Hf O O O O Hf O O Hf O O O O Hf Hf Hf O Hf O O O O O Hf O O O O O Hf O Hf Hf O Hf O O O Hf O Hf O O O O O Hf O O O Ho Ho O Ho O O Ho O Ho O O Ho O O O Ce O O O O Ce", "tags": "101000110010010110110100101010110101100011110110011011010001100101011000122122212221121222221212122211121121112211112121112121221111222221211121111111111111111111111", "positions_angstrom": [[5.812, 9.485, 10.441], [5.356, 6.507, 5.81], [5.546, 1.605, 9.121], [4.18, 5.397, 5.649], [1.628, 4.806, 5.577], [1.114, 8.47, 7.744], [4.734, 5.236, 9.774], [3.413, 3.835, 15.134], [8.049, 5.33, 6.021], [6.78, 2.412, 8.474], [1.066, 0.51, 12.318], [6.089, 2.103, 5.957], [2.906, 4.525, 7.873], [1.483, 3.188, 12.136], [0.042, 10.028, 5.945], [7.94, 3.066, 11.135], [3.985, 6.249, 14.327], [6.75, 5.894, 5.216], [3.299, 5.493, 9.124], [6.961, 9.29, 11.535], [1.043, 8.726, 6.151], [5.526, 8.111, 9.687], [2.514, 9.02, 5.592], [9.442, 9.755, 8.278], [0.373, 1.785, 9.439], [4.476, 9.098, 7.496], [3.726, 4.478, 12.379], [7.927, 3.803, 6.53], [0.811, 9.188, 10.241], [8.487, 1.21, 6.727], [9.168, 3.935, 10.49], [9.792, 0.968, 10.277], [0.017, 8.71, 8.901], [9.769, 4.789, 11.756], [3.513, 2.834, 5.936], [1.997, 1.686, 11.717], [4.677, 0.541, 12.461], [0.571, 7.324, 5.491], [4.574, 1.642, 6.309], [4.758, 7.742, 8.33], [2.172, 4.644, 11.853], [5.056, 2.375, 10.41], [6.373, 0.217, 9.539], [3.402, 1.531, 12.497], [0.358, 5.767, 5.93], [10.399, 3.322, 9.657], [1.877, 1.63, 10.097], [5.62, 6.753, 7.392], [9.351, 6.058, 8.456], [5.774, 2.612, 16.051], [8.599, 5.038, 9.46], [4.083, 9.208, 5.915], [2.185, 5.243, 10.354], [8.662, 5.29, 12.849], [9.804, 0.37, 7.149], [9.711, 7.37, 9.315], [4.896, 7.964, 5.19], [0.142, 5.61, 7.551], [4.504, 1.344, 7.914], [8.722, 1.168, 13.618], [4.493, 10.113, 11.132], [0.369, 1.413, 7.853], [4.37, 0.25, 5.491], [4.234, 4.678, 13.981], [9.456, 5.36, 5.195], [1.573, 5.588, 13.038], [3.315, 7.041, 8.496], [0.592, 9.52, 11.818], [8.752, 0.163, 14.902], [8.207, 6.273, 7.342], [3.06, 4.377, 6.249], [7.349, 2.369, 6.938], [7.109, 7.492, 17.955], [10.584, 4.988, 23.307], [7.087, 7.795, 23.362], [8.833, 10.101, 19.178], [1.837, 8.946, 22.932], [10.586, 10.238, 23.308], [8.834, 3.696, 22.936], [7.118, 6.161, 19.708], [1.836, 7.476, 21.541], [1.834, 4.952, 21.349], [3.584, 4.988, 23.303], [1.647, 0.827, 17.54], [10.294, 10.379, 15.396], [3.586, 1.113, 21.833], [3.414, 0.883, 15.688], [8.838, 8.945, 22.936], [7.082, 2.546, 23.363], [7.085, 1.109, 21.838], [1.835, 3.696, 22.931], [8.833, 2.225, 21.55], [1.704, 8.901, 17.413], [3.586, 6.362, 21.833], [8.854, 5.0, 19.243], [5.344, 10.202, 21.35], [4.933, 3.115, 18.378], [3.586, 7.798, 23.358], [5.341, 4.953, 21.351], [5.336, 3.696, 22.933], [8.904, 1.308, 17.985], [3.635, 5.689, 19.664], [1.848, 10.054, 19.211], [8.836, 7.475, 21.547], [8.719, 6.156, 17.599], [8.643, 4.131, 14.01], [8.835, 4.949, 21.353], [1.786, 4.907, 19.163], [2.261, 7.303, 14.031], [3.809, 2.603, 16.704], [5.338, 7.477, 21.545], [10.583, 1.11, 21.836], [3.538, 0.753, 19.754], [10.44, 3.739, 19.173], [1.851, 6.172, 17.711], [7.393, 3.744, 18.664], [8.835, 10.2, 21.353], [6.894, 1.986, 17.775], [7.085, 4.986, 23.31], [10.737, 0.97, 19.704], [10.417, 3.246, 16.202], [2.219, 3.352, 17.918], [1.834, 10.202, 21.349], [1.779, 10.174, 15.869], [10.589, 7.798, 23.359], [5.188, 10.062, 19.308], [5.339, 8.946, 22.934], [1.833, 2.225, 21.542], [10.753, 2.222, 17.958], [5.466, 6.11, 17.685], [6.969, 0.942, 19.634], [10.577, 6.194, 19.673], [7.087, 6.36, 21.837], [5.336, 2.227, 21.544], [10.585, 6.361, 21.835], [7.086, 10.236, 23.312], [3.587, 10.239, 23.302], [8.67, 8.819, 17.595], [3.584, 2.548, 23.357], [9.38, 6.485, 13.69], [5.461, 4.834, 19.185], [5.376, 0.562, 17.571], [10.586, 2.548, 23.36], [3.679, 8.768, 19.02], [5.808, 4.209, 11.234], [10.539, 7.505, 17.771], [9.528, 9.362, 12.185], [3.604, 7.408, 17.316], [7.34, 5.905, 12.192], [6.069, 1.33, 12.789], [8.158, 0.76, 11.524], [0.928, 6.705, 15.377], [7.086, 2.63, 14.29], [3.023, 8.619, 15.379], [7.633, 0.984, 15.862], [8.036, 8.041, 12.894], [10.559, 8.992, 19.395], [7.813, 9.33, 14.62], [4.66, 9.896, 13.636], [0.224, 4.736, 14.831], [1.521, 8.542, 12.732], [5.688, 8.473, 16.801], [6.914, 8.868, 19.387], [5.736, 4.206, 13.672], [5.54, 10.126, 15.488]]}, "notes_on_the_results": {"known_limit": "Where our DFT code holds a lanthanide's 4f shell in the core, it uses pslibrary's PAW files with an added f projector. That projector was set by agreement with VASP, so a repeat in VASP isn't wholly independent. "}, "run_times": ["melt and quench of 2 cells with the learned potential PET-MAD, 64 runs (165 atoms): 2,097 to 5,542 s each on 4 vCPUs (AMD EPYC, Intel Xeon).", "r²SCAN relaxation in our DFT code, 128 runs (165 atoms): 341 to 6,477 s each on 16 vCPUs (AMD EPYC, Intel Xeon).", "HSE06 single point in our DFT code, 4 runs (165 atoms): 601 to 777 s each on 16 vCPUs (AMD EPYC)."]}